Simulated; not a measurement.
{"film": "amorphous In–Ga oxide (In:Ga = 2:1)", "defect": "one added H", "method": "Plane-wave PAW DFT in VASP 6.6.1, with the potentials In_d, Ga_d_GW, Zn, O and H, at 450 eV, in a periodic amorphous cell of about 72 metal atoms, made self-consistent at the one k-point (¼, ¼, ¼). Each run begins with a rough one in PBEsol, which in a charged cell gives a BRMIX warning, as it starts from neutral atoms. Every run is a single point at a structure that r²SCAN relaxed in our DFT code, in a cell that a learned potential had quenched. A defect's structure is a minimum from a search about one site. It needn't be the lowest there, nor its charge the stable one. The cell has one defect for about 100 O, and a uniform background cancels any charge. Its O are matched to the perfect film's by the least movement, which also names any vacant site, and a distance from the defect is from the nearest of that site and its H. r²SCAN and LAK are meta-GGAs, and HSE06 is a screened hybrid. A shift is a core electron's binding energy, as XPS sees it, less its element's mean in the perfect cell. An initial-state shift has no hole, and is that of the depth of r²SCAN's 1s level, for the metals too. A shift with the hole comes from the cost in total energy of taking an electron from one atom's O 1s, In 3d, Ga 2p or Zn 2p shell and out of the cell, while the valence electrons relax, without spin, and the atoms and the other core electrons are held. That cost less the 1s level's depth is set against its mean over eight O, or two atoms of that metal, drawn at random from the perfect cell, and the difference is added to the initial-state shift. A defect's cell is aligned with the perfect one on the levels of the half of the atoms that lie furthest from the defect. The atoms described are any hydroxyl's O, the nearest metal to any H on metal and, where electrons are trapped, the nearby metal or pair of metals whose spheres gain most s electrons in r²SCAN. Beside an H, those must also match the metals that hold the electrons in our DFT code. If that leaves no O or no metal, the most changed one is added, which is that within 4 Å whose 1s level the defect moves most, up or down. In, Ga and Zn count as bonded to O within 2.65, 2.35 and 2.5 Å, and to H within 2.45, 2.2 and 2.25, and H to O within 1.3.", "film's_making": "The film is modelled by 8 cubic, periodic and stoichiometric cells of 180 atoms, with no surface and no hydrogen of their own. A learned potential cooled each from a melt, at 10 K/ps from 1,900 to 700 K, at no pressure. r²SCAN relaxed the cells to zero pressure, though a cube keeps a shear stress of about 1 GPa, and aged them: it put a vacancy (neutral, and +2) or a proton at each O, or a hydride beside each metal atom, relaxed, undid that and relaxed again, and kept any form that was over 0.04 eV lower with no O–O or metal–metal bond. A wider search can still find lower ones. A sputtered or ALD film isn't made so, and its structure may differ.", "known_errors": "An initial-state shift can have the wrong sign beside a defect: in our first 450 or so defects, r²SCAN's hole added 0.4 to 1.0 eV at a hydroxyl, and took 0.3 to 1.0 eV from a metal with trapped electrons, 0.2 ± 0.1 from a hydride's metal and 0.1 ± 0.2 from an O beside a vacancy. Beside a charged defect that was alone, with no free carriers, the shifts would be roughly 0.2 eV higher for each positive charge and lower for each negative one, which can be 100% of them, and that isn't added. The few drawn atoms leave the zero of the shifts with a hole unsure by about 0.04 eV, or 8% of a shift of 0.5 eV. In five defects' cells, a cutoff of 600 eV or four k-points moved r²SCAN's shifts by at most 0.01 eV, or 2% of their mean size. Between gases, such shifts were within about 5% of those of PySCF with all electrons, though each metal had only two or three gases. No larger cell was tried, and no second code has repeated a film.", "lab_check": "Against hydroxyls' measured O 1s shifts in eight crystalline hydroxides and oxyhydroxides, r²SCAN's were 14% (0.16 eV) off on average, mostly too small, which passes our bar of 25%. LAK's and HSE06's were 12% off. In amorphous InGaZnO₄, ZnGa₂O₄ and ZnAl₂O₄, seven separations of O 1s from a metal's line, less the same in that metal's own oxide, were 92% (0.23 eV) off in r²SCAN, which misses that bar, though the sources themselves scatter by 0.1 to 0.3 eV. The shifts of metal–metal bonds in GaSe and InSe had the right sign and were 33% too small, but are too few for a test. No shift at a vacancy or a hydride was checked.", "series": "XPS shifts: added H atoms in amorphous In–Ga oxide (In:Ga = 2:1)", "cell": {"name": "cell 6, site 78", "atoms_with_no_defect": "In48 Ga24 O108", "side_Å": 13.28, "film's_density_g/cm³": 6.44}, "charge": "+1", "hydrogen_is": "a hydroxyl", "atoms_within_4_Å_of_the_defect_or_described_below,_by_their_numbers_in_this_cell,_xyz_in_Å": "H 180: 0.00 0.00 0.00; O 109: -0.93 0.16 -0.23; O 82: 1.58 0.13 1.22; O 98: 1.66 0.66 -1.56; In 37: 0.45 2.39 -0.74; Ga 49: 1.27 -1.77 1.33; In 5: -1.97 -0.72 1.57; O 116: -0.51 -2.34 1.41; Ga 66: 0.72 1.35 2.37; In 15: 1.21 -1.35 -2.19; In 9: -1.97 -1.15 -1.83; O 121: 0.01 2.63 1.31; O 113: 2.02 -2.16 -0.31; O 77: -0.65 0.26 2.97; O 78: -0.60 -2.76 -1.65; O 154: -0.61 -0.46 -3.25; In 45: 3.30 0.83 -0.01; O 101: -3.02 -1.90 -0.04; Ga 65: -3.14 1.65 -0.38; O 133: 2.40 2.73 0.14; O 107: -2.93 0.81 -2.02; O 92: -3.39 0.82 1.22; O 127: -0.17 2.44 -2.84; O 147: -2.12 3.22 -0.07", "atoms": [{"line": "O 1s of atom 109", "is": "a hydroxyl's O", "neighbours_(and_how_many_O_each_metal_has)": "In at 2.26 Å (6 O), In at 2.32 Å (6 O); H at 0.973 Å", "from_the_defect_Å": 0.97, "in_the_perfect_film": "Ga at 2.04 Å (5 O), In at 2.25 Å (6 O), In at 2.28 Å (6 O), In at 2.32 Å (6 O)", "moved_from_there_Å": 0.42, "initial-state_shift_in_r²SCAN_eV": 0.67, "of_which_the_change_from_the_perfect_film_eV": 0.88, "shift_with_the_hole_eV": {"r²SCAN": 1.23, "LAK": 1.41, "HSE06": 1.21}}, {"line": "Ga 2p of atom 65", "is": "the most changed metal within 4 Å", "neighbours": "O at 1.82, 1.86, 1.86 and 1.90 Å; nearest metal Ga at 2.90 Å", "from_the_defect_Å": 3.57, "in_the_perfect_film": "O at 1.87, 1.91, 1.92, 1.98 and 2.04 Å; nearest metal Ga at 2.96 Å", "moved_from_there_Å": 0.24, "initial-state_shift_in_r²SCAN_eV": 0.2, "of_which_the_change_from_the_perfect_film_eV": 0.3, "shift_with_the_hole_eV": {"r²SCAN": 0.2, "LAK": 0.22, "HSE06": 0.19}}], "other_atoms_within_4_Å": {"columns": "the atom (and its neighbours), its distance from the defect in Å, its initial-state shift in r²SCAN, and the change in that from the perfect film, in eV", "rows": ["O 82 (InGa2, was In2Ga2) 2.00 0.17 0.01", "O 98 (In4) 2.37 0.12 0.07", "In 37 (5 O, was 6 O) 2.54 0.64 0.18", "Ga 49 (4 O) 2.55 0.25 0.04", "In 5 (6 O) 2.63 -0.23 0.05", "O 116 (In2Ga2) 2.78 0.40 -0.01", "Ga 66 (4 O) 2.82 0.08 0.05", "In 15 (6 O) 2.85 0.24 0.10", "In 9 (6 O) 2.93 -0.26 0.02", "O 121 (InGa2) 2.94 0.24 0.21", "O 113 (InGa2) 2.97 0.16 0.03", "O 77 (In2Ga) 3.05 0.08 0.00", "O 78 (In4) 3.27 -0.14 0.01", "O 154 (In4) 3.34 -0.17 0.10", "In 45 (6 O) 3.40 -0.03 0.06", "O 101 (In4) 3.57 0.47 0.06", "O 133 (In2Ga) 3.64 -0.45 0.16", "O 107 (In3Ga) 3.65 0.55 0.39", "O 92 (In2Ga) 3.70 0.06 0.32", "O 127 (In4) 3.75 0.36 0.20", "O 147 (Ga3) 3.86 0.37 0.14"]}, "initial-state_shifts_in_r²SCAN_of_the_cell's_107_O_other_than_a_hydroxyl's": {"mean_change_from_the_perfect_film_of_the_14_within_4_Å_eV": 0.12, "greatest_eV": {"here": 0.92, "at_the_same_sites_in_the_perfect_film": 0.8}, "number_over_+0.8_eV": {"here": 1, "at_the_same_sites_in_the_perfect_film": 0}}, "rough_addition_to_the_shifts_beside_the_defect_if_it_were_alone,_with_no_background_or_free_carriers,_as_a_point_charge_in_the_film's_calculated_static_permittivity_eV": 0.17, "mean_seconds_for_one_hole_on_16_vCPUs,_with_the_last_two_starting_from_r²SCAN's_orbitals": {"the start in PBEsol": 292, "r²SCAN": 456, "LAK": 702, "HSE06": 2564}, "run_times": ["r²SCAN ground state, with core levels and field gradients, in VASP, 2 runs (180 to 181 atoms): 545 to 813 s each on 16 vCPUs (AMD EPYC, Intel Xeon).", "single points with a core hole in r²SCAN, then LAK, then HSE06, in VASP, 2 runs (181 atoms): 3,813 to 4,216 s each on 16 vCPUs (AMD EPYC).", "LAK ground state, with core levels and field gradients, in VASP (181 atoms): 1,152 s on 16 vCPUs (AMD EPYC).", "HSE06 ground state, with core levels and field gradients, in VASP (181 atoms): 2,833 s on 16 vCPUs (AMD EPYC)."]}